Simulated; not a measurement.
{"formula": "C10H10O7", "space_group": "P-1", "property": "orbital make-up of the electronic states", "method": {"name": "r²SCAN+rVV10, with Löwdin's projections of the states", "program": "our DFT code", "known_error": "In our tests on 61 crystals, our DFT code and VASP agreed within 0.05 eV on a centre and 1 point on a share nine times in ten, but another choice of orbitals often changes a share by 10 to 60% of itself, and typically moves a centre by 0.1 eV, or by 0.3 for an early metal's d and 0.7 for a metal's p."}, "notes": ["Our DFT code projects the states on free atoms' orbitals, made orthogonal by Löwdin's method, and our own script averages over energy, so counts and shares are approximate.", "A shell's centre is the mean energy of the middle 80% of its filled states, over all its element's atoms, and its marks are the means around their 10% and 90% points. Its count includes its share of the bonds, so a formally empty shell has one too.", "Energies are from the valence-band top, and states are counted down to −12 eV. A shell may have gaps between its marks, so its centre is a mean and needn't be a level. Weight in a distant band can pull a mark far out, and the centre too.", "The shares of the highest filled and the lowest empty state are means over any states that are degenerate with them. Those within 0.3 eV can differ, since a flatter band nearby can outweigh that state.", "The rest of the states lies in shells that aren't named, such as most elements' outer s, or in no orbital, as between the atoms.", "The remaining notes are on the crystal's structure and ground state.", "In a crystal of molecules, the gap in r²SCAN+rVV10 was typically 35 to 45% narrower than by G₀W₀ in our tests."], "caution": "Some of these results are doubtful; see the notes after them.", "values": {"filled_shells": {"C 2p": {"electrons_per_atom": 2.6, "centre_eV": -4.48, "lower_mark_eV": -9.3, "upper_mark_eV": -0.6}, "H 1s": {"electrons_per_atom": 0.6, "centre_eV": -5.79, "lower_mark_eV": -10.8, "upper_mark_eV": -1.8}, "O 2p": {"electrons_per_atom": 4.7, "centre_eV": -3.31, "lower_mark_eV": -8.0, "upper_mark_eV": -0.4}}, "shares_within_0.3_eV_of_the_valence_band_top_percent": {"O 2p": 60, "C 2p": 33, "H 1s": 5, "the rest": 2}, "shares_within_0.3_eV_of_the_conduction_band_bottom_percent": {"C 2p": 78, "O 2p": 18, "the rest": 4}, "shares_of_the_highest_filled_state_percent": {"O 2p": 60, "C 2p": 31, "H 1s": 7, "the rest": 1}, "shares_of_the_lowest_empty_state_percent": {"C 2p": 78, "O 2p": 19, "the rest": 3}}, "structure": {"cell": {"a": 7.539, "b": 8.852, "c": 8.822, "alpha": 113.43, "beta": 108.89, "gamma": 95.63}, "sites": [["C", "2i", 0.005, 0.3053, 0.3101], ["C", "2i", 0.0553, 0.6109, 0.7948], ["C", "2i", 0.0593, 0.546, 0.2504], ["C", "2i", 0.1798, 0.3811, 0.4609], ["C", "2i", 0.1833, 0.146, 0.9284], ["C", "2i", 0.2331, 0.6219, 0.4023], ["C", "2i", 0.2492, 0.6845, 0.9467], ["C", "2i", 0.2485, 0.3036, 0.5834], ["C", "2i", 0.293, 0.5397, 0.5077], ["C", "2i", 0.3485, 0.7911, 0.4499], ["H", "2i", 0.0124, 0.6121, 0.1707], ["H", "2i", 0.0268, 0.1202, 0.8578], ["H", "2i", 0.0876, 0.8146, 0.7229], ["H", "2i", 0.1884, 0.1234, 0.6412], ["H", "2i", 0.2128, 0.0864, 0.0181], ["H", "2i", 0.2465, 0.284, 0.0071], ["H", "2i", 0.4016, 0.0987, 0.8579], ["H", "2i", 0.4249, 0.6283, 0.1199], ["H", "2i", 0.4254, 0.5992, 0.6284], ["H", "2i", 0.4226, 0.0295, 0.3802], ["O", "2i", 0.1326, 0.161, 0.5431], ["O", "2i", 0.2601, 0.0736, 0.7945], ["O", "2i", 0.2954, 0.5811, 0.0178], ["O", "2i", 0.3001, 0.8605, 0.3519], ["O", "2i", 0.3534, 0.8242, 0.9955], ["O", "2i", 0.4047, 0.3745, 0.7142], ["O", "2i", 0.497, 0.1417, 0.3987]], "relaxed_in": "r²SCAN+rVV10", "starting_structure": "a measured one from the Crystallography Open Database"}, "ground_state": {"method": "r²SCAN+rVV10", "program": "our DFT code", "energy_above_hull_meV_per_atom": 152, "magnetic_order": "none"}, "notes_on_the_results": {"notes": ["What a shell has below the lowest energy that is counted, as in the 2s bands of N, O and F, is left out, so its count can be short. That limit may run through a band here, so the marks and centres of H 1s may depend on it.", "The remaining notes are on the crystal's structure and ground state.", "Its volume ends 6% smaller than in the measured structure from which it began. The calculation leaves out thermal and zero-point expansion."]}, "run_times": {"this_property": ["Our DFT code, r²SCAN+rVV10 single point with density of states (54 atoms, 4×4×4 k-mesh, 448-point k-mesh for the density of states): 90 s on 16 vCPUs (AMD EPYC)."]}}